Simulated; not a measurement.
{"formula": "C12H12Br2N4O3", "space_group": "P2_1", "property": "band gap", "method": {"name": "HSE06, without phonons or spin–orbit coupling, but for the values that name the coupling", "program": "dft", "known_error": "In our tests on crystals of molecules or rare-gas atoms, HSE06's gap was 2 to 4.6 eV narrower than our G₀W₀'s and 3.8 narrower than one measured band gap, though 0.3 above one edge of absorption."}, "notes": ["Coordinates of k are in the reciprocal axes of the conventional cell."], "values": {"band_gap_eV": 4.4, "gap_type": "direct", "valence_top_at": "zone-boundary point k = (0, 0, 0.5)", "conduction_bottom_at": "zone-boundary point k = (0, 0, 0.5)", "least_direct_gap_eV": 4.4, "band_gap_with_spin_orbit_eV": 4.39}, "structure": {"cell": {"a": 6.567, "b": 8.172, "c": 12.75, "beta": 98.44}, "sites": [["C", "2a", 0.0256, 0.0111, 0.243], ["C", "2a", 0.0458, 0.6714, 0.7105], ["C", "2a", 0.1097, 0.7823, 0.8065], ["C", "2a", 0.0951, 0.5, 0.8704], ["C", "2a", 0.1709, 0.2216, 0.4679], ["C", "2a", 0.2167, 0.6634, 0.8895], ["C", "2a", 0.222, 0.2062, 0.8684], ["C", "2a", 0.2563, 0.3791, 0.214], ["C", "2a", 0.2731, 0.3348, 0.3258], ["C", "2a", 0.3599, 0.2953, 0.5002], ["C", "2a", 0.4258, 0.3658, 0.4104], ["C", "2a", 0.4455, 0.4498, 0.8788], ["H", "2a", 0.0008, 0.4054, 0.7086], ["H", "2a", 0.0545, 0.3882, 0.0781], ["H", "2a", 0.1726, 0.939, 0.0842], ["H", "2a", 0.178, 0.6518, 0.6692], ["H", "2a", 0.1337, 0.1783, 0.7907], ["H", "2a", 0.1904, 1.018, 0.24], ["H", "2a", 0.1362, 0.1631, 0.9301], ["H", "2a", 0.2132, 0.8806, 0.7891], ["H", "2a", 0.2157, 0.7073, 0.9704], ["H", "2a", 0.3698, 0.1435, 0.8744], ["H", "2a", 0.4362, 0.9361, 0.5925], ["H", "2a", 0.4575, 0.1918, 0.1063], ["O", "2a", 0.0311, 0.9749, 0.0524], ["O", "2a", 0.3914, 0.8726, 0.1202], ["O", "2a", 0.4011, 0.4397, 0.1755], ["N", "2a", 0.0728, 0.3451, 0.1543], ["N", "2a", 0.1172, 0.2481, 0.3622], ["N", "2a", 0.2597, 0.3796, 0.8797], ["N", "2a", 0.4221, 0.6158, 0.8724], ["Br", "2a", -0.0048, 0.1185, 0.5485], ["Br", "2a", 0.4869, 0.3104, 0.6409]], "relaxed_in": "r²SCAN+rVV10", "starting_structure": "a measured one from the Crystallography Open Database"}, "ground_state": {"method": "r²SCAN+rVV10", "program": "dft", "energy_above_hull_meV_per_atom": 264, "band_gap_eV": 3.61, "magnetic_order": "none"}, "notes_on_the_results": {"notes": ["The valence bands are as high at Γ, to within 0.01 eV.", "The gap with spin–orbit coupling is HSE06's, less the 0.01 eV that the coupling takes from the gap in r²SCAN on this structure."]}, "run_times": {"this_property": ["HSE06 single point with band energies (66 atoms, 12 k-points, bands at 7 k-points): 78 s on 32 vCPUs (Intel Xeon).", "r²SCAN single point, 2 runs (66 atoms): 9 s (16 k-points) and 53 s (75 k-points) on 16 vCPUs.", "r²SCAN single point with band energies, 2 runs (66 atoms, 16 k-points): 38 s (bands at 28 k-points) and 77 s (bands at 69 k-points) on 16 vCPUs (Intel Xeon).", "r²SCAN+SOC single point with band energies (66 atoms, 16 k-points, with a search for the band edges over many further k-points): 2.4 min on 16 vCPUs (AMD EPYC).", "Together these used 2.1 vCPU-hours.", "Of these, the runs added for a study of the band edges with spin–orbit coupling (methods run: r²SCAN, r²SCAN+SOC) used 86 vCPU-minutes.", "A calculation may also rest on runs that weren't added for it."]}}